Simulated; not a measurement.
{"formula": "C19H18FNO", "space_group": "P2_1", "property": "relaxed structure and formation energy", "method": {"name": "r²SCAN+rVV10", "program": "dft", "known_error": "On molecular and organic crystals with hydrogen in our tests, none with a Hubbard U, it put 14 formation energies 0.1 eV per atom below their measured enthalpies, and made volumes 5% too small, on average. Its competing phases and elements may have used any of our builds. Put on one zero, their energies agreed within 0.13 meV per atom in nine of ten, but about one magnetic run in fifty ended in another state."}, "notes": ["The hull is built from a list of measured and predicted phases of these elements, in the same method. Most of those were relaxed by a learned potential and then loosely by DFT, which in a few left the potential's cell as it was.", "The formation energy leaves out zero-point energy, which matters with so much hydrogen, and in our tests those of compounds rich in N–H bonds lay 0.06 to 0.19 eV per atom below their measured enthalpies.", "The cohesive energy is relative to free atoms, and not to free molecules.", "An organic compound can lie far above the hull and still keep, since its bonds change only over high barriers.", "The groups are judged by their atoms' distances, and leave out bonds to metals.", "A label such as C1 counts that element's sites, in the structure's order.", "The formation energy is relative to graphite, H₂ molecules, O₂ molecules, N₂ molecules and F₂ molecules.", "Our list of phases has no other structure of this formula, so none was compared.", "In a crystal of molecules, the gap in r²SCAN+rVV10 was typically 35 to 45% narrower than by G₀W₀ in our tests."], "structure": {"cell": {"a": 7.723, "b": 10.284, "c": 9.175, "beta": 95.05}, "sites": [["C", "2a", 0.0039, 0, 0.3422], ["C", "2a", 0.0442, 0.3436, 0.9055], ["C", "2a", 0.0938, 0.9316, 0.109], ["C", "2a", 0.1173, 0.0097, 0.2335], ["C", "2a", 0.1335, 0.4122, 0.672], ["C", "2a", 0.1338, 0.426, 0.2858], ["C", "2a", 0.1539, 0.8942, 0.8468], ["C", "2a", 0.1572, 0.3338, 0.7957], ["C", "2a", 0.2083, 0.7843, 0.7878], ["C", "2a", 0.2238, 0.942, 0.9953], ["C", "2a", 0.2256, 0.6518, 0.3749], ["C", "2a", 0.2668, 0.5256, 0.3339], ["C", "2a", 0.3407, 0.6963, 0.8647], ["C", "2a", 0.3565, 0.7355, 0.4304], ["C", "2a", 0.3777, 0.7311, 0.026], ["C", "2a", 0.3963, 0.8777, 0.0443], ["C", "2a", 0.4292, 0.0703, 0.6015], ["C", "2a", 0.4405, 0.4859, 0.3448], ["C", "2a", 0.4713, 0.1945, 0.5557], ["H", "2a", 0.0214, 0.0633, 0.4369], ["H", "2a", 0.0226, 0.0672, 0.8116], ["H", "2a", 0.0643, 0.283, 1.0025], ["H", "2a", 0.0918, 0.6853, 0.3672], ["H", "2a", 0.1511, 0.7553, 0.6808], ["H", "2a", 0.2232, 0.4066, 0.588], ["H", "2a", 0.2215, 0.0804, 0.2441], ["H", "2a", 0.2645, 0.2656, 0.8077], ["H", "2a", 0.27, 0.6975, 0.0862], ["H", "2a", 0.2953, 0.5957, 0.8524], ["H", "2a", 0.2946, 0.0388, 0.5944], ["H", "2a", 0.3231, 0.8326, 0.4639], ["H", "2a", 0.3699, 0.2574, 0.5065], ["H", "2a", 0.4348, 0.9048, 0.1578], ["H", "2a", 0.4614, 0.7, 0.8094], ["H", "2a", 0.4708, 0.3882, 0.3112], ["H", "2a", 0.4948, 0.9152, 0.9761], ["H", "2a", 0.4939, 0.6813, 0.0729], ["O", "2a", 0.162, 0.3099, 0.3062], ["N", "2a", 0.0195, 0.9727, 0.7807], ["F", "2a", 0.2566, 0.0784, 0.9785]], "relaxed_in": "r²SCAN+rVV10", "before_relaxation": {"source": "a measured one from the Crystallography Open Database", "space_group": "P2_1", "cell": {"a": 7.744, "b": 10.477, "c": 9.37, "beta": 94.76}, "sites": [["C", "2a", 0.0056, 0, 0.3372], ["C", "2a", 0.0443, 0.3455, 0.9035], ["C", "2a", 0.0915, 0.933, 0.1072], ["C", "2a", 0.1156, 0.0109, 0.2283], ["C", "2a", 0.1289, 0.4121, 0.6732], ["C", "2a", 0.1396, 0.4275, 0.2818], ["C", "2a", 0.1473, 0.8946, 0.8485], ["C", "2a", 0.1541, 0.335, 0.7938], ["C", "2a", 0.2012, 0.7875, 0.7904], ["C", "2a", 0.2192, 0.9428, 0.9929], ["C", "2a", 0.2251, 0.6494, 0.3743], ["C", "2a", 0.27, 0.5266, 0.3334], ["C", "2a", 0.3357, 0.7011, 0.864], ["C", "2a", 0.3531, 0.7328, 0.4304], ["C", "2a", 0.3762, 0.7359, 0.0215], ["C", "2a", 0.3929, 0.8804, 0.0387], ["C", "2a", 0.4296, 0.0737, 0.5993], ["C", "2a", 0.4436, 0.4901, 0.3459], ["C", "2a", 0.4751, 0.1948, 0.5547], ["H", "2a", 0.0225, 0.053, 0.4194], ["H", "2a", 0.0278, 0.0555, 0.7858], ["H", "2a", 0.0619, 0.2927, 0.9859], ["H", "2a", 0.1075, 0.6759, 0.3639], ["H", "2a", 0.1522, 0.7644, 0.6977], ["H", "2a", 0.2035, 0.4047, 0.5981], ["H", "2a", 0.2074, 0.0713, 0.236], ["H", "2a", 0.2464, 0.275, 0.8013], ["H", "2a", 0.2824, 0.7042, 0.0779], ["H", "2a", 0.2939, 0.6118, 0.8571], ["H", "2a", 0.3114, 0.0484, 0.5922], ["H", "2a", 0.3224, 0.8162, 0.4586], ["H", "2a", 0.3885, 0.2513, 0.5141], ["H", "2a", 0.4282, 0.9018, 0.1398], ["H", "2a", 0.4434, 0.7065, 0.8143], ["H", "2a", 0.4751, 0.407, 0.3165], ["H", "2a", 0.4829, 0.9128, 0.9788], ["H", "2a", 0.4857, 0.6944, 0.0586], ["O", "2a", 0.1701, 0.3142, 0.2994], ["N", "2a", 0.0122, 0.9724, 0.7836], ["F", "2a", 0.2512, 0.0762, 0.9747]]}}, "values": {"formation_energy_eV_per_atom": -0.135, "energy_above_hull_meV_per_atom": 186, "cohesive_energy_eV_per_atom": 5.06, "band_gap_eV": 3.49, "gap_is_direct": true, "least_direct_gap_eV": 3.49, "density_g_per_cm3": 1.35, "volume_Å3_per_atom": 9.07, "magnetic_order": "none", "covalent_groups_of_non_metals_per_formula_unit": {"C19H18FNO": 1}, "dimensions_of_bonding": 0, "is_polar": true, "nearest_neighbours_Å": {"H–N": 1.01, "C–H": 1.08, "C–O": 1.23, "C–C": 1.34, "C–F": 1.44}, "neighbours": {"C1, C2, C4, C5, C8, C9, C11, C14, C17, C18 and C19": "1 H at 1.08 to 1.09 Å and 2 C at 1.34 to 1.49 Å (C–C–C 120 to 123°)", "C3 and C12": "3 C at 1.39 to 1.51 Å", "C6": "1 O at 1.23 Å, 1 N at 1.37 Å and 1 C at 1.49 Å", "C7": "2 C at 1.34 and 1.50 Å and 1 N at 1.41 Å", "C10": "1 F at 1.44 Å and 3 C (1 at 1.50, 1 at 1.51 and 1 at 1.52 Å)", "C13, C15 and C16": "2 H at 1.09 to 1.10 Å (105 to 108° apart) and 2 C at 1.49 to 1.53 Å (C–C–C 109 to 112°)", "H1, H3, H4, H5, H6, H7, H8, H9, H10, H11, H12, H13, H14, H15, H16, H17 and H18": "1 C at 1.08 to 1.10 Å", "H2": "1 N at 1.01 Å, with 1 F to the side at 2.27 Å (N–H···F 104°)", "O": "1 C at 1.23 Å", "N": "1 H at 1.01 Å and 2 C at 1.37 and 1.41 Å (C–N–C 124°)", "F": "1 C at 1.44 Å"}, "lowest_mixture_of_other_formulas": [{"formula": "C", "share_of_atoms": 0.4}, {"formula": "CH4", "space_group": "I-43m", "share_of_atoms": 0.375, "formation_energy_eV_per_atom": -0.258, "structure_is_from": "the Materials Project"}, {"formula": "NH4F", "space_group": "P-43m", "share_of_atoms": 0.15, "formation_energy_eV_per_atom": -0.962, "structure_is_from": "our own calculations"}, {"formula": "H2O", "space_group": "R-3", "share_of_atoms": 0.075, "formation_energy_eV_per_atom": -1.067, "structure_is_from": "the Materials Project"}], "energy_above_that_mixture_meV_per_atom": 186}, "measured": ["Measured at 100 K: a = 7.744 Å, b = 10.477 Å, c = 9.370 Å and β = 94.76° (Journal of the American Chemical Society, 2012; COD 4117982). The relaxed volume is 4.2% smaller. In the measured cell, the relaxed fractional coordinates put every atom but H within 0.10 Å of its measured place, and every H within 0.29 Å. A measured place of H is often rough, above all where it was found with X-rays, which hardly see H and put it too near the atom that it is bonded to."], "notes_on_the_results": {"notes": ["DFT reaches this structure both by itself and after a learned potential has taken the relaxation's first steps. No distortion of lower symmetry was looked for, except any that an order of spins or orbitals brings, so the crystal may be unstable against one.", "The strongest bonds, judged by their lengths, form separate C₁₉H₁₈ONF groups, and the shortest contact between those is H–H at 2.08 Å. Between atoms other than H it is C–O at 3.17 Å.", "The NH₄F in the mixture lies 11 meV per atom below a measured form, which is in space group P6_3mc (COD 2107259).", "No moments survive from a start with parallel spins.", "The band gap is direct, at the zone-boundary point k = (0.5, 0, 0). The conduction bands are as low at the zone-boundary point k = (0.5, 0, −0.5), to within 0.01 eV. Here k is in the reciprocal axes of the conventional cell."]}, "run_times": {"relaxation_and_ground_state": ["The learned potential PET-MAD, first guess at the structure, which DFT may not use (80 atoms): 59 s on 4 vCPUs (AMD EPYC).", "r²SCAN+rVV10 single point, 2 runs (80 atoms, 16 k-points, spin-polarised): 27 to 29 s each on 16 vCPUs (Intel Xeon).", "r²SCAN+rVV10 relaxation, 4 runs (80 atoms): from 40 s (60 k-points, 2 steps) to 99 s (16 k-points, 14 steps) on 16 vCPUs (Intel Xeon), summing to 4.5 min.", "r²SCAN+rVV10 single point with band energies, 2 runs (80 atoms, 16 k-points): 31 s (bands at 18 k-points) and 62 s (bands at 51 k-points) on 16 vCPUs (Intel Xeon).", "Together these used 1.9 vCPU-hours."]}}